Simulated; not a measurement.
{"material": "amorphous AlN", "defect": "Gd in place of Al", "method": "These results are calculated by density functional theory, in the hybrid HSE06 unless a key names another functional. The film is modelled by 6 periodic cells, with no surface, which were chosen from 12 for a low energy and a wide gap. First the learned potential PET-MAD-S 1.6 quenched them from the melt at about 100 K/ps, with springs to keep hot anions from pairing. r²SCAN then aged each by keeping whichever of over 100 local disturbances lowered it, and r²SCAN+rVV10 relaxed it to zero stress. Plain r²SCAN then relaxed its atoms once more. Each site is a random Al atom of a cell. The film only relaxes about the defect, and isn't melted or annealed with it, so an impurity that was there during growth may be bonded otherwise. Our plane-wave PAW DFT code relaxed each charge at fixed volume and spin, first in r²SCAN (500 eV) from distorted starts and from the neighbouring charges' structures, and then in HSE06 (450 eV) from the best of those, at the k-point (¼, ¼, ¼), with Γ too for the band edges. Spin–orbit coupling and zero-point motion are left out. Charged cells have Kumagai and Oba's correction, and vertical levels that of Gake et al., both in our own code, with the film's dielectric constants from perturbation theory in r²SCAN, at Γ in one to three of its cells.", "known_error": "In our tests, mostly on vacancies, H and main-group guests in oxides and nitrides, a site's thermodynamic level in HSE06 moved by 0.05 eV in VASP at the same structures (root mean square), by 0.2 in a cell four times as large, and by 0.2 with 60% more starts, which moved a mean of six sites by 0.1. Most hardly moved, and a few by 1 eV or more. Those starts moved HSE06's vertical levels by 0.4 eV, and formation energies in both HSE06 and r²SCAN by 0.2, apart from two sites in Si₃N₄. Where we compared them, HSE06's gaps of such cells lay from about 1.5 eV under measured ones (SiO₂ and AlN) to about 1 over (Nb₂O₅), so whether a level near an edge is in a real film's gap isn't settled.", "check_against_measurements": "We found no measured level of an identified defect in an amorphous nitride. In HSE06, eleven vertical levels in amorphous oxides were 0.9 eV from measured absorption, photoemission and detrapping energies (root mean square), which misses our bar of 0.6, though an absorption also has the attraction that these leave out. The error in a change was 1.2 eV, against 2.1 for predicting none. HSE06's thermodynamic levels in two silicate glasses failed against redox potentials in melts: under 80% of pairs were in order, and changes were worse than predicting none. A melt compensates each charge and these cells don't, and the errors follow the defect's charge, by about 1 eV for each unit.", "warnings": ["Where a relaxed state has an unpaired hole on the film's anions, its spin was only tried parallel to the 4f shell's."], "definitions": "A level is the Fermi level at which two relaxed charges are equal in energy, whatever barrier lies between them. A vertical level keeps the atoms of its first charge, and has no attraction between electron and hole. Each method's edges are its own highest filled and lowest empty levels of the same cell with nothing added. They can be tail states, and they and the film's own traps can lie on the miscoordinated atoms that a fast quench leaves. U is the level at which a charge gains an electron less that at which it loses one. It is given only at sites where every carrier is on or beside the defect, and the spin on the Gd changes in both steps with no bond between anions made or broken, so its mean needn't be the difference of the mean levels. A carrier counts as spread if under about half of it lies in a sphere of 15 atoms' volume. So small a cell can't hold a shallow, hydrogen-like state. A state with no unpaired electron is spin-restricted. Each method has its own state of each charge, which is the lowest that it found, except that one with a spread carrier has to be 0.7 eV lower to count, and one with a carrier trapped elsewhere 0.5 eV. Charges that weren't tried can be lower, as the film itself can trap further carriers. A bond is any contact within 0.45 Å of the covalent radii's sum that no third atom bridges at over 80°. Formation energies have the Fermi level at the method's own valence edge, and exchange atoms with hcp Gd and fcc Al. They leave out what the glass itself gained, where undoing the defect shows a gain. If the Gd held all the change, its formal valence would be the charge plus 3.", "charges_tried": ["+1", "0", "−1"], "sites": 6, "levels": [{"charges": "+1/0", "above_valence_edge_in_hse06_ev": {"mean": 0.41, "standard_deviation": 0.27, "sites": 6}, "below_conduction_edge_in_hse06_ev": {"mean": 3.11, "standard_deviation": 0.33, "sites": 6}, "above_valence_edge_by_site_in_hse06_ev": [0.23, 0.72, 0.8, 0.31, 0.19, 0.23], "above_valence_edge_where_all_carriers_are_on_or_beside_the_defect_in_hse06_ev": {"mean": 0.21, "standard_deviation": 0.02, "sites": 3}, "above_valence_edge_in_r2scan_ev": {"mean": 0.06, "standard_deviation": 0.2, "sites": 6}, "notes_on_hse06": ["At 3 of the 6 sites the spin changes on the atoms beside the Gd, and hardly on the Gd itself.", "At 3 of the 6 sites a carrier lies mainly on the film's atoms beyond the defect's first neighbours at charge +1, in a trap that the film has anyway or that the defect made."]}, {"charges": "0/−1", "above_valence_edge_in_hse06_ev": {"mean": 3.33, "standard_deviation": 0.3, "sites": 6}, "below_conduction_edge_in_hse06_ev": {"mean": 0.19, "standard_deviation": 0.22, "sites": 6}, "above_valence_edge_by_site_in_hse06_ev": [3.51, 3.4, 3.05, 3.75, 2.93, 3.35], "above_valence_edge_where_all_carriers_are_on_or_beside_the_defect_in_hse06_ev": {"mean": 3.75, "sites": 1}, "above_valence_edge_in_r2scan_ev": {"mean": 2.68, "standard_deviation": 0.29, "sites": 6}, "notes_on_hse06": ["At 5 of the 6 sites a carrier lies mainly on the film's atoms beyond the defect's first neighbours at charge −1, in a trap that the film has anyway or that the defect made.", "At 1 of the 6 sites it lies above the conduction edge, so charge −1 is at best metastable."]}], "vertical_levels": [{"from_charge": "+1", "to_charge": "0", "above_valence_edge_in_hse06_ev": {"mean": 1.1, "standard_deviation": 0.04, "sites": 3}, "below_conduction_edge_in_hse06_ev": {"mean": 2.42, "standard_deviation": 0.14, "sites": 3}, "above_valence_edge_by_site_in_hse06_ev": [1.15, null, null, null, 1.07, 1.09], "notes_on_hse06": ["At 3 of the 6 sites there is no value, as a carrier lay away from the defect, the orbital nearest the gap wasn't the defect's, the changed state wasn't found on it, or a calculation failed. The mean leaves such sites out."]}, {"from_charge": "−1", "to_charge": "0", "above_valence_edge_in_hse06_ev": {"mean": 2.18, "sites": 1}, "below_conduction_edge_in_hse06_ev": {"mean": 1.42, "sites": 1}, "above_valence_edge_by_site_in_hse06_ev": [null, null, null, 2.18, null, null], "notes_on_hse06": ["At 5 of the 6 sites there is no value, as a carrier lay away from the defect, the orbital nearest the gap wasn't the defect's, the changed state wasn't found on it, or a calculation failed. The mean leaves such sites out."]}], "states_in_hse06": [{"charge": "+1", "sites_by_where_its_carriers_lie": {"on or beside the defect": 3, "some trapped elsewhere in the film": 3}, "sites_where_it_is_the_lowest_of_the_charges_tried_somewhere_in_the_gap": 6, "sites_by_unpaired_electrons": {"8": 6}, "sites_by_element_with_most_spin": {"Gd": 6}, "the_guests_spin_and_bonds_are_of": "the 3 of these sites with no carrier elsewhere", "spin_on_the_added_Gd_where_the_state_has_unpaired_electrons": {"mean": 7.04, "standard_deviation": 0.0, "sites": 3}, "bonds_of_the_added_Gd": {"N": {"mean_number": 6.0, "mean_length_angstrom": 2.43}}, "formation_energy_in_r2scan_ev": {"mean": 0.98, "standard_deviation": 0.69, "sites": 6}}, {"charge": "0", "sites_by_where_its_carriers_lie": {"on or beside the defect": 6}, "sites_where_it_is_the_lowest_of_the_charges_tried_somewhere_in_the_gap": 6, "sites_by_unpaired_electrons": {"7": 6}, "sites_by_element_with_most_spin": {"Gd": 6}, "spin_on_the_added_Gd_where_the_state_has_unpaired_electrons": {"mean": 7.0, "standard_deviation": 0.01, "sites": 6}, "bonds_of_the_added_Gd": {"N": {"mean_number": 5.5, "mean_length_angstrom": 2.4}}, "formation_energy_in_r2scan_ev": {"mean": 1.03, "standard_deviation": 0.76, "sites": 6}}, {"charge": "−1", "sites_by_where_its_carriers_lie": {"some trapped elsewhere in the film": 5, "on or beside the defect": 1}, "sites_where_it_is_the_lowest_of_the_charges_tried_somewhere_in_the_gap": 5, "sites_by_unpaired_electrons": {"8": 6}, "sites_by_element_with_most_spin": {"Gd": 6}, "the_guests_spin_and_bonds_are_of": "the 1 of these sites with no carrier elsewhere", "spin_on_the_added_Gd_where_the_state_has_unpaired_electrons": {"mean": 7.22, "sites": 1}, "bonds_of_the_added_Gd": {"N": {"mean_number": 5.0, "mean_length_angstrom": 2.42}, "Al": {"mean_number": 1.0, "mean_length_angstrom": 3.0}}, "formation_energy_in_r2scan_ev": {"mean": 3.72, "standard_deviation": 0.54, "sites": 6}}], "film": {"cells": 6, "atoms_in_a_cell": {"Al": 54, "N": 54}, "atoms_of_all_its_cells_by_number_of_bonds_in_r2scan": {"Al": {"3": 6, "4": 301, "5": 17}, "N": {"3": 14, "4": 291, "5": 19}}, "density_in_r2scan_rvv10_g_per_cm3": 3.12, "static_dielectric_constant_in_r2scan": 9.81, "electronic_dielectric_constant_in_r2scan": 4.37, "gap_in_hse06_ev": 3.52, "gap_in_r2scan_ev": 2.77, "cells_found_to_trap_one_hole_stably_with_nothing_added_in_hse06": "6 of 6", "level_of_that_hole_above_valence_edge_in_hse06_ev": {"mean": 0.6, "standard_deviation": 0.09, "sites": 6}, "cells_found_to_trap_one_electron_stably_with_nothing_added_in_hse06": "5 of 6", "level_of_that_electron_above_valence_edge_in_hse06_ev": {"mean": 3.32, "standard_deviation": 0.23, "sites": 6}}, "run_times": ["a batch of r²SCAN relaxations in our DFT code, 73 runs (108 atoms): 9 to 602 s each on 16 vCPUs (AMD EPYC).", "a batch of r²SCAN single points in our DFT code, 6 runs (108 atoms): 7 to 10 s each on 16 vCPUs (AMD EPYC).", "a batch of HSE06 relaxations in our DFT code, 31 runs (108 atoms): 36 to 1,004 s each on 16 vCPUs (AMD EPYC, Intel Xeon).", "a batch of HSE06 single points in our DFT code, 10 runs (108 atoms): 16 to 139 s each on 16 vCPUs (AMD EPYC)."]}